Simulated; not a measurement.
{"formula": "TiFeP", "space_group": "Pnma", "property": "phonon spectrum", "method": {"name": "harmonic phonons by finite displacements in r²SCAN", "program": "The DFT code for the forces and phonopy 4.13 for the interpolation, with our own scripts for the force constants and sums", "known_error": "In our tests on crystals that r²SCAN makes magnetic metals, the highest optical frequency at Γ, without any longitudinal shift, was typically 4% from the measured one and at worst 19% (12 crystals), but it gave a stable ferromagnet (hcp Co) a large imaginary mode in two programs."}, "notes": ["The force constants are from frozen waves at 9 distinct wavevectors, on a superlattice that is at least 13 Å across.", "The electrons are smeared by 0.15 eV, which weakens any anomaly that comes from the Fermi surface.", "The sums over the modes are given whether or not the crystal survives to each temperature, and leave out anharmonicity, thermal expansion, the electrons' part and the spins' part.", "The k-points can move a metal's low modes far: in our tests a denser mesh raised one by half in one metal, and made a large imaginary one real in another.", "An instability that the Fermi surface causes between the calculated wavevectors could be missed, as could a weak one to a uniform strain.", "The Debye temperature is that of a Debye spectrum with the same mean frequency, and can lie far from the usual one, which rests on the sound waves.", "The dispersion's lines are in the reciprocal axes of the conventional cell, and run from Γ up to the wave that doubles the primitive cell. A point with * is interpolated, which is least sure for the lowest branches, and can make a real mode imaginary.", "Wavevectors q are in the reciprocal axes of the conventional cell.", "The remaining notes are on the crystal's structure and ground state.", "r²SCAN puts the magnetic metals Cr, Fe and Co too low in energy beside many of their compounds, so one that has been made can seem unstable, most of all where that element is among its competing phases.", "r²SCAN can give a metal moments that are too large, or that the real one lacks, and can choose the wrong order."], "structure": {"cell": {"a": 6.115, "b": 3.433, "c": 7.19}, "sites": [["Ti", "4c", 0.0344, 0.25, 0.1691], ["Fe", "4c", 0.1356, 0.25, 0.5634], ["P", "4c", 0.2604, 0.25, 0.8688]], "relaxed_in": "r²SCAN", "starting_structure": "a calculated one from the Materials Project"}, "values": {"has_imaginary_modes": false, "highest_frequency_cm-1": 428, "optical_frequencies_at_gamma_cm-1": [149, 163, 163, 165, 182, 195, 196, 199, 204, 217, 227, 230, 233, 238, 241, 243, 257, 263, 263, 267, 282, 358, 362, 363, 365, 367, 376, 385, 389, 393, 403, 409, 409], "frequencies_at_zone_boundary_cm-1": {"q = (0, 0, 1/2)": [96, 96, 99, 99, 151, 151, 185, 185, 188, 188, 197, 197, 211, 211, 227, 227, 236, 236, 247, 247, 265, 265, 280, 280, 363, 363, 370, 370, 378, 378, 394, 394, 398, 398, 402, 402], "q = (0, 1/2, 0)": [105, 105, 141, 141, 183, 183, 191, 191, 205, 205, 213, 213, 220, 220, 226, 226, 229, 229, 250, 250, 256, 256, 266, 266, 343, 343, 364, 364, 391, 391, 394, 394, 409, 409, 428, 428], "q = (1/2, 0, 0)": [110, 110, 125, 125, 159, 159, 168, 168, 189, 189, 204, 204, 212, 212, 235, 235, 237, 237, 257, 257, 258, 258, 275, 275, 353, 353, 377, 377, 379, 379, 380, 380, 390, 390, 408, 408], "q = (0, 1/2, 1/2)": [118, 118, 144, 144, 190, 190, 194, 194, 209, 209, 211, 211, 219, 219, 226, 226, 228, 228, 235, 235, 252, 252, 264, 264, 347, 347, 364, 364, 392, 392, 396, 396, 414, 414, 422, 422], "q = (1/2, 1/2, 1/2)": [127, 127, 127, 127, 182, 182, 182, 182, 215, 215, 215, 215, 224, 224, 224, 224, 237, 237, 237, 237, 255, 255, 255, 255, 362, 362, 362, 362, 386, 386, 386, 386, 418, 418, 418, 418], "q = (1/2, 1/2, 0)": [129, 129, 129, 129, 181, 181, 181, 181, 206, 206, 206, 206, 227, 227, 227, 227, 239, 239, 239, 239, 264, 264, 264, 264, 358, 358, 358, 358, 384, 384, 384, 384, 419, 419, 419, 419], "q = (1/2, 0, 1/2)": [130, 130, 138, 138, 149, 149, 156, 156, 203, 203, 213, 213, 220, 220, 224, 224, 235, 235, 244, 244, 259, 259, 262, 262, 365, 365, 374, 374, 385, 385, 386, 386, 391, 391, 403, 403]}, "dispersion_cm-1": {"(ζ, 0, 0)": {"ζ = 0": [0, 0, 0, 149, 163, 163, 165, 182, 195, 196, 199, 204, 217, 227, 230, 233, 238, 241, 243, 257, 263, 263, 267, 282, 358, 362, 363, 365, 367, 376, 385, 389, 393, 403, 409, 409], "ζ = 1/4*": [58, 69, 97, 149, 149, 158, 170, 182, 182, 190, 204, 205, 224, 227, 228, 232, 235, 242, 251, 259, 259, 262, 272, 274, 356, 357, 368, 372, 374, 376, 383, 385, 389, 400, 407, 409], "ζ = 1/2": [110, 110, 125, 125, 159, 159, 168, 168, 189, 189, 204, 204, 212, 212, 235, 235, 237, 237, 257, 257, 258, 258, 275, 275, 353, 353, 377, 377, 379, 379, 380, 380, 390, 390, 408, 408]}, "(0, ζ, 0)": {"ζ = 0": [0, 0, 0, 149, 163, 163, 165, 182, 195, 196, 199, 204, 217, 227, 230, 233, 238, 241, 243, 257, 263, 263, 267, 282, 358, 362, 363, 365, 367, 376, 385, 389, 393, 403, 409, 409], "ζ = 1/4*": [106, 115, 125, 146, 163, 172, 172, 185, 189, 203, 204, 211, 219, 221, 221, 237, 240, 245, 248, 249, 254, 257, 266, 270, 345, 358, 360, 377, 379, 386, 389, 393, 403, 407, 409, 411], "ζ = 1/2": [105, 105, 141, 141, 183, 183, 191, 191, 205, 205, 213, 213, 220, 220, 226, 226, 229, 229, 250, 250, 256, 256, 266, 266, 343, 343, 364, 364, 391, 391, 394, 394, 409, 409, 428, 428]}, "(0, 0, ζ)": {"ζ = 0": [0, 0, 0, 149, 163, 163, 165, 182, 195, 196, 199, 204, 217, 227, 230, 233, 238, 241, 243, 257, 263, 263, 267, 282, 358, 362, 363, 365, 367, 376, 385, 389, 393, 403, 409, 409], "ζ = 1/4*": [51, 52, 77, 133, 134, 175, 176, 191, 192, 193, 198, 209, 212, 218, 222, 233, 235, 236, 243, 247, 264, 265, 277, 281, 362, 365, 366, 367, 368, 380, 384, 393, 395, 402, 405, 408], "ζ = 1/2": [96, 96, 99, 99, 151, 151, 185, 185, 188, 188, 197, 197, 211, 211, 227, 227, 236, 236, 247, 247, 265, 265, 280, 280, 363, 363, 370, 370, 378, 378, 394, 394, 398, 398, 402, 402]}}, "density_of_states": {"bin_width_cm-1": 25, "percent_of_modes": [0, 0, 0, 1, 4, 4, 7, 8, 13, 16, 11, 0, 0, 1, 10, 13, 9, 0]}, "mean_frequency_cm-1": 265, "mean_frequency_by_element_cm-1": {"Ti": 239, "Fe": 216, "P": 339}, "debye_temperature_of_the_mean_frequency_K": 508, "widest_gap_cm-1": 61, "branch_groups": [{"branches": 24, "range_cm-1": [0, 282], "kinetic_energy_percent": {"Fe": 45, "Ti": 44, "P": 11}}, {"branches": 12, "range_cm-1": [343, 428], "kinetic_energy_percent": {"P": 78, "Ti": 12, "Fe": 10}}], "zero_point_energy_meV_per_atom": 49.2, "vibrational_free_energy_meV_per_atom": {"50 K": 49, "100 K": 48, "200 K": 38, "298 K": 19, "600 K": -79, "1000 K": -266}, "vibrational_entropy_J_per_K_mol_atoms": {"50 K": 0.7, "100 K": 4.5, "200 K": 14.4, "298 K": 22.4, "600 K": 38.5, "1000 K": 51.0}, "isochoric_heat_capacity_J_per_K_mol_atoms": {"50 K": 2.3, "100 K": 9.6, "200 K": 18.4, "298 K": 21.6, "600 K": 24.0, "1000 K": 24.6}, "isochoric_specific_heat_at_298_K_J_per_g_K": 0.48, "mean_on_site_force_constant_N_per_m": {"Ti": 174, "Fe": 172, "P": 225}, "rms_displacement_along_one_axis_at_298_K_Å": {"Ti": 0.062, "Fe": 0.067, "P": 0.062}, "rms_displacement_along_one_axis_at_0_K_Å": {"Ti": 0.04, "Fe": 0.04, "P": 0.043}, "rms_displacement_by_axis_at_298_K_Å": {"Ti": {"a": 0.061, "b": 0.064, "c": 0.062}, "Fe": {"a": 0.062, "b": 0.078, "c": 0.06}, "P": {"a": 0.062, "b": 0.06, "c": 0.066}}}, "ground_state": {"method": "r²SCAN", "program": "dft", "energy_above_hull_meV_per_atom": 16, "magnetic_order": "antiferromagnetic"}, "notes_on_the_results": {"notes": ["The zone's boundary is listed only where a wave doubles the cell. The softest mode there has 44% of its kinetic energy on Fe, 35% on Ti and 22% on P, and moves the atoms mostly along a.", "The forces are those of its calculated antiferromagnetic order at 0 K.", "The remaining notes are on the crystal's structure and ground state.", "The crystal lies 16 meV per atom above another structure of this formula, one from the Materials Project in space group P-62m."]}, "run_times": {"this_property": ["r²SCAN single point, 69 runs (spin-polarised): from 40 s (12 atoms, 720 k-points) to 11 min (48 atoms, 180 k-points) on 16 vCPUs, summing to 4.9 h.", "phonopy, phonon spectrum and thermal properties from given force constants (12 atoms): 3 s on 4 vCPUs (Intel Xeon).", "phonopy, phonon density of states from given force constants (12 atoms): 2 s on 4 vCPUs (Intel Xeon).", "phonopy, phonon dispersion from given force constants (12 atoms): 1 s on 4 vCPUs (Intel Xeon).", "Together these used 78 vCPU-hours."]}}